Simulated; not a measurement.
{"formula": "NiSe3O9", "space_group": "Cc", "property": "relaxed structure and formation energy", "method": {"name": "r²SCAN+U (U = 2.4 eV on Ni)", "program": "dft", "known_error": "On oxides and halides with a U in our tests, it missed measured formation enthalpies by 0.03 eV per atom and volumes by 1% on average. Its competing phases and elements may have used any of our builds. Put on one zero, their energies agreed within 0.13 meV per atom in nine of ten, but about one magnetic run in fifty ended in another state."}, "notes": ["A learned potential took the relaxation's first steps, and DFT finished it. No distortion of lower symmetry was looked for, except any that an order of spins or orbitals brings, so the crystal may be unstable against one.", "The hull is built from a list of measured and predicted phases of these elements, in the same method. Most of those were relaxed by a learned potential and then loosely by DFT, which in a few left the potential's cell as it was.", "The energies of the metals with a U, and of O₂, F₂ and Cl₂, each have a shift that is fitted to measured formation enthalpies.", "A label such as Se1 counts that element's sites, in the structure's order.", "The formation energy is relative to Ni's fitted energy, trigonal Se and O₂'s fitted energy.", "Our list of phases has no other structure of this formula, so none was compared.", "In our tests on oxides of divalent Mn or Ni, the gap in r²SCAN with a U was mostly too narrow, by up to 1.8 eV.", "r²SCAN+U can choose the wrong magnetic order, or give one to a crystal that really has none."], "structure": {"cell": {"a": 13.827, "b": 6.294, "c": 9.905, "beta": 120.07}, "sites": [["Ni", "4a", 0, 0.2352, 0], ["Se", "4a", 0.1048, 0.1113, 0.7701], ["Se", "4a", 0.2433, 0.4973, 0.739], ["Se", "4a", 0.3961, 0.0584, 0.714], ["O", "4a", 0.0001, 0.1624, 0.7991], ["O", "4a", 0.06, 0.0614, 0.5872], ["O", "4a", 0.1547, 0.3847, 0.7978], ["O", "4a", 0.1686, 0.3254, 0.1095], ["O", "4a", 0.207, 0.0265, 0.3956], ["O", "4a", 0.2764, 0.3047, 0.6559], ["O", "4a", 0.3433, 0.407, 0.3995], ["O", "4a", 0.4487, 0.0338, 0.903], ["O", "4a", 0.4868, 0.1996, 0.6913]], "relaxed_in": "r²SCAN+U (U = 2.4 eV on Ni)", "before_relaxation": {"source": "a calculated one from the Alexandria database", "space_group": "Cc", "cell": {"a": 14.114, "b": 6.414, "c": 10.117, "beta": 120.5}, "sites": [["Ni", "4a", 0, 0.2362, 0], ["Se", "4a", 0.1049, 0.1113, 0.7723], ["Se", "4a", 0.2431, 0.4955, 0.7382], ["Se", "4a", 0.3953, 0.0588, 0.7123], ["O", "4a", 0.0004, 0.1652, 0.8004], ["O", "4a", 0.059, 0.0583, 0.5896], ["O", "4a", 0.1548, 0.3849, 0.7981], ["O", "4a", 0.1679, 0.3263, 0.1097], ["O", "4a", 0.2073, 0.025, 0.3996], ["O", "4a", 0.2751, 0.3037, 0.6539], ["O", "4a", 0.3439, 0.4084, 0.3985], ["O", "4a", 0.4491, 0.0321, 0.9011], ["O", "4a", 0.4858, 0.1969, 0.6888]]}}, "values": {"formation_energy_eV_per_atom": -0.767, "energy_above_hull_meV_per_atom": 59, "band_gap_eV": 3.07, "gap_is_direct": false, "least_direct_gap_eV": 3.18, "density_g_per_cm3": 3.91, "volume_Å3_per_atom": 14.34, "magnetic_order": "antiferromagnetic", "kind_of_order_is_decided_in_this_method": true, "net_moment_μB_per_formula_unit": 0.0, "dimensions_of_bonding": 3, "is_polar": true, "nearest_neighbours_Å": {"Se–O": 1.59, "Ni–O": 2.03}, "neighbours": {"Ni": "6 O at 2.03 to 2.10 Å [NiO₆ octahedron, angles 85 to 98°]", "Se1 and Se2": "4 O at 1.59 to 1.82 Å", "Se3": "3 O (2 at 1.64 and 1 at 2.13 Å, the nearest two 106° apart)", "O1, O2, O4, O7, O8 and O9": "1 Se at 1.61 to 1.64 Å and 1 Ni at 2.03 to 2.10 Å (Se–O–Ni 118 to 144°)", "O3": "2 Se at 1.75 and 1.82 Å (127° apart)", "O5": "1 Se at 1.59 Å", "O6": "2 Se at 1.65 and 2.13 Å (141° apart)"}, "lowest_mixture_of_other_formulas": [{"formula": "SeO2", "space_group": "P4_2/mbc", "share_of_atoms": 0.462, "formation_energy_eV_per_atom": -0.803, "structure_is_from": "the Materials Project"}, {"formula": "NiSeO4", "space_group": "Cmcm", "share_of_atoms": 0.462, "formation_energy_eV_per_atom": -0.986, "structure_is_from": "the Materials Project"}, {"formula": "O2", "share_of_atoms": 0.077}], "energy_above_that_mixture_meV_per_atom": 59}, "notes_on_the_results": {"notes": ["Through its 6 O, Ni shares corners with 6 Se. Through its 4 O, Se1 shares corners with 2 Ni and 1 Se (Se–O–Se 127°). Through its 4 O, Se2 shares corners with 2 Ni and 2 Se (Se–O–Se 127 to 141°). Through its 3 O, Se3 shares corners with 2 Ni and 1 Se (Se–O–Se 141°).", "Occupations of the d shells' natural orbitals, out of 1 for each spin, with U = 2.4 eV on Ni: Ni, majority 1.00 × 3, 0.99 × 2 and minority 1.00, 0.99 × 2, 0.13, 0.11.", "The band gap is indirect, from a point near k = (0.18, 0.59, −0.28) to Γ. The least direct gap lies at a point near k = (0.32, 0.43, 0.15). Here k is in the reciprocal axes of the conventional cell."]}, "run_times": {"relaxation_and_ground_state": ["The learned potential PET-OMat, first guess at the structure, which DFT may not use (26 atoms): 12 s on 4 vCPUs (AMD EPYC).", "r²SCAN+U single point, 18 runs (spin-polarised): from 11 s (26 atoms, 32 k-points, light settings) to 3.0 min (52 atoms, 72 k-points) on 16 vCPUs (AMD EPYC), summing to 9.7 min.", "r²SCAN+U single point (26 atoms, 30 k-points, light settings): 19 s on 4 vCPUs (AMD EPYC).", "r²SCAN+U relaxation (26 atoms, 30 k-points, spin-polarised, 8 steps): 40 s on 16 vCPUs (AMD EPYC).", "r²SCAN+U single point with band energies, 3 runs (26 atoms, 144 k-points, spin-polarised): from 1.8 min (bands at 60 k-points) to 2.6 min (bands at 141 k-points) on 16 vCPUs (AMD EPYC), summing to 6.2 min.", "Together these used 4.5 vCPU-hours."]}}